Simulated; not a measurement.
{"formula": "CsU(PO4)2", "space_group": "C2/m", "property": "band gap", "method": {"name": "HSE06, without phonons or spin–orbit coupling", "program": "dft", "known_error": "We have no test on such magnets, and in our tests on four magnetic dioxides of actinides HSE06 missed the measured gap by 0.3 eV on average."}, "notes": ["The least direct gap is taken within one spin.", "Spin–orbit coupling, which is left out, splits a partly filled f shell, and may change this gap markedly.", "Coordinates of k are in the reciprocal axes of the conventional cell.", "The remaining notes are on the crystal's structure and ground state.", "The ground state's moments on uranium are the spins alone, without the orbital moments that spin–orbit coupling brings. The real moments on uranium, and their order, may be quite different, or they may vanish.", "r²SCAN+U can choose the wrong magnetic order, or give one to a crystal that really has none."], "caution": "The crystal's structure or ground state is in some doubt; see the notes after the results.", "values": {"band_gap_eV": 4.06, "gap_type": "indirect, but nearly direct", "valence_top_at": "Γ", "conduction_bottom_at": "zone-boundary point k = (0.5, 0.5, −0.5)", "least_direct_gap_eV": 4.07, "least_direct_gap_at": "zone-boundary point k = (0.5, 0.5, −0.5)", "band_gap_with_spin_orbit_eV": null, "sizes_of_the_largest_moments_within_atomic_spheres_μB": {"U": 0.88}}, "structure": {"cell": {"a": 9.048, "b": 5.509, "c": 8.952, "beta": 93.5}, "sites": [["Cs", "2a", 0, 0, 0], ["U", "2c", 0, 0, 0.5], ["P", "4i", 0.3596, 0, 0.703], ["O", "4i", 0.2245, 0, 0.5851], ["O", "4i", 0.319, 0, 0.8605], ["O", "8j", 0.0464, 0.2735, 0.337]], "relaxed_in": "r²SCAN+U (U = 1 eV on uranium)", "starting_structure": "a calculated one from the Open Quantum Materials Database"}, "ground_state": {"method": "r²SCAN+U", "program": "dft", "energy_above_hull_meV_per_atom": 0, "band_gap_eV": 2.66, "band_gap_with_spin_orbit_eV": 2.38, "magnetic_order": "ferromagnetic", "kind_of_order_is_decided_in_this_method": false}, "notes_on_the_results": {"notes": ["Both edges belong to the majority spin.", "HSE06 with spin–orbit coupling isn't set up here for magnets. The change that the coupling makes in r²SCAN+U would leave a gap of 3.78 eV, but what it does to this partly filled shell there needn't hold in HSE06.", "The remaining notes are on the crystal's structure and ground state.", "The crystal's relaxation moved far from the starting structure.", "The magnetic order is undecided, since the lowest states are too close to rank with confidence.", "The gap depends on the order: in r²SCAN+U and on the same k-points, another state, with opposed spins and no net moment, has a gap that is 0.07 eV wider."]}, "run_times": {"this_property": ["HSE06 single point with band energies, 2 runs (12 atoms, 36 k-points, bands at 4 k-points, spin-polarised): 2.2 to 2.4 min each on 16 vCPUs (AMD EPYC).", "PBEsol+U single point, 2 runs (12 atoms, 16 k-points, spin-polarised): 7 to 8 s each on 4 vCPUs (AMD EPYC).", "PBEsol+U search for the lowest filling of the orbitals (12 atoms, 16 k-points, spin-polarised, light settings): 50 s on 4 vCPUs (AMD EPYC).", "Together these used 78 vCPU-minutes."]}}